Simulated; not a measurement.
{"formula": "CePO4", "space_group": "P2_1/c", "property": "the elastic constants, and the bulk, shear and Young's moduli", "method": {"name": "small strains, starting from the crystal as relaxed in PBE+D3", "program": "our DFT code", "run_in": "PBE+D3", "as_run": ["Our DFT code strained the relaxed crystal, in PBE+D3."], "in_general": "The cell is strained slightly along each independent direction, its atoms are relaxed, and the elastic constants are read from the stresses, in the ground state's own method and magnetic order. The moduli are Hill's means for a dense polycrystal at 0 K. They say how a perfect crystal gives at first, and nothing of when it yields or breaks. Our DFT code, VASP or ABINIT gives the forces and stresses, and our own scripts fit the constants to them. Outside our DFT code they also relax the atoms, and they correct VASP's stress for its cutoff.", "caveats": ["A shear can turn the partly filled f orbitals, and so soften the crystal far more here than it really does, or even make it seem unstable."]}, "notes": ["Our DFT code strained the relaxed crystal, in PBE+D3.", "A shear can turn the partly filled f orbitals, and so soften the crystal far more here than it really does, or even make it seem unstable."], "structure": {"cell": {"a": 6.475, "b": 7.043, "c": 8.219, "beta": 126.21}, "sites": [["Ce", "4e", 0.1837, 0.1586, 0.2842], ["P", "4e", 0.3081, 0.6628, 0.1955], ["O", "4e", 0.1161, 0.6676, 0.6172], ["O", "4e", 0.1918, 0.5056, 0.2507], ["O", "4e", 0.3339, 0.605, 0.026], ["O", "4e", 0.4149, 0.213, 0.1264]], "relaxed_in": "PBE+D3", "starting_structure": "a measured one from the Crystallography Open Database"}, "values": {"bulk_modulus_in_GPa": 112, "shear_modulus_in_GPa": 52, "Young's_modulus_in_GPa": 135}, "notes_on_the_results": {"notes": ["Elastic constants in GPa (atoms relaxed under strains of about 1%, x along a and y in the plane of a and b): C₁₁ = 240, C₁₂ = 69.9, C₁₃ = 68.8, C₂₂ = 198, C₂₃ = 70.3, C₃₃ = 174, C₄₄ = 48.9, C₅₅ = 44.5, C₆₆ = 43.8, C₁₅ = −1.4, C₂₅ = −16.8, C₃₅ = −14.9, C₄₆ = −12.1.", "A polycrystal, by Hill's mean: bulk modulus 112 GPa, shear modulus 51.9 GPa, Young's modulus 135 GPa, Poisson's ratio 0.30."]}, "run_times": {"this_calculation": ["Our DFT code, PBE+D3 relaxation in a fixed cell for the elastic constants, 9 runs (24 atoms, 8×8×8 k-mesh, spin-polarised): from 3.2 min (1 step) to 17 min (6 steps) on 16 vCPUs, summing to 98 min."]}}